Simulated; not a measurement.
{"formula": "CaTi2SnO6", "space_group": "Amm2", "property": "second-order optical susceptibility", "method": {"name": "r²SCAN perturbation theory to third order, for the electrons at low frequency with the ions held", "program": "The DFT code, with our own scripts for the figures over directions", "known_error": "In our tests on 17 crystals with gaps over 1.5 eV in r²SCAN, a main entry was typically 15% from the one measured with infrared light and at worst 3 times it, in NaNO₂, and small entries were far rougher."}, "notes": ["The response has local fields but no excitons, and keeps r²SCAN's own gap, which is about 2.0 eV on its k-mesh, though a mesh can miss the band edges.", "d is half of χ⁽²⁾, in Voigt's notation with x, y and z along a, b and c. Symmetry, and Kleinman's at low frequency, gives the entries that aren't listed, and all change sign in the inverted crystal.", "A powder's d is Kurtz and Perry's root mean square over orientations, which ignores phase matching. The largest d is a size, without its sign.", "Where a cation has a lone pair, as Pb, Bi and Sn can, r²SCAN can greatly overstate the polar distortion, as it did in PbTiO₃ and Sn₂P₂S₆.", "The values leave out spin–orbit coupling.", "The remaining notes are on the crystal's structure and ground state.", "The gap in r²SCAN is typically 20 to 30% too narrow, by our tests."], "values": {"powder_d_pm_per_V": 22.6, "largest_d_with_pump_and_harmonic_polarised_alike_pm_per_V": 27.2, "light_polarised_for_that_d": "at θ = 52° from z and φ = 0° from x", "d_pm_per_V": {"d31": 21.9, "d32": 21.3, "d33": 8.9}, "refractive_indices_for_light_polarised": {"along a": 2.263, "along b": 2.283, "along c": 2.207}, "miller_ratio_pm_per_V": 0.336}, "structure": {"cell": {"a": 3.711, "b": 7.502, "c": 9.218}, "sites": [["Ca", "2a", 0, 0, 0], ["Ti", "4e", 0.5, 0.2485, 0.281], ["Sn", "2a", 0, 0, 0.4975], ["O", "2b", 0.5, 0, 0.366], ["O", "2b", 0.5, 0, 0.8191], ["O", "4d", 0, 0.2383, 0.3482], ["O", "4e", 0.5, 0.1964, 0.0974]], "relaxed_in": "r²SCAN", "starting_structure": "a calculated one, made by putting other elements into a structure from the Materials Project or the Crystallography Open Database and relaxing it with the learned potential PET-OMat"}, "ground_state": {"method": "r²SCAN", "program": "dft", "energy_above_hull_meV_per_atom": 39, "magnetic_order": "none"}, "notes_on_the_results": {"notes": ["Miller's ratio is the powder's d over the cube of the mean linear susceptibility. The run bounds its own numerical error at 0.02 pm/V in an entry of d."]}, "run_times": {"this_property": ["r²SCAN DFPT Raman tensors and χ⁽²⁾ with their ground state (10 atoms, 96 k-points, further k-points of its own for the field's response): 1.9 min on 16 vCPUs (Intel Xeon)."]}}